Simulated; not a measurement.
{"formula": "Mn2FeGe", "space_group": "F-43m", "property": "plasma frequency and Fermi velocity", "method": {"name": "r²SCAN", "program": "The DFT code and BoltzTraP2 26.3.1", "known_error": "In our tests on 28 metals, its plasma frequencies missed the measured ones by 13% in the median and were mostly too high, most of all in the magnets Fe and FeSn, at 1.7 and 2.6 times the measured."}, "notes": ["BoltzTraP2 interpolated the bands from 213 irreducible k-points. The sums over the Fermi surface are at 300 K, without spin–orbit coupling, averaged over magnetic domains. The plasma frequency is Drude's, unscreened. All electrons are taken to have one mean free path λ, which isn't calculated. Correlations that make electrons heavier are left out.", "These are the figures of the magnetic order that is given, and can change much with that order.", "The remaining notes are on the crystal's structure and ground state.", "r²SCAN puts the magnetic metals Cr, Fe and Co too low in energy beside many of their compounds, so one that has been made can seem unstable, most of all where that element is among its competing phases.", "r²SCAN can give a metal moments that are too large, or that the real one lacks, and can choose the wrong order.", "r²SCAN's large moments on Mn made several metals' volumes over 5% too large in our tests."], "caution": "The crystal's structure or ground state is in some doubt; see the notes after the results.", "values": {"plasma_frequency_eV": 2.48, "rms_fermi_velocity_1e5_m_per_s": 2.26, "resistivity_times_mean_free_path_1e-16_ohm_m2": 19.8}, "structure": {"cell": {"a": 5.907}, "sites": [["Mn", "4a", 0, 0, 0], ["Mn", "4c", 0.25, 0.25, 0.25], ["Fe", "4b", 0.5, 0.5, 0.5], ["Ge", "4d", 0.75, 0.75, 0.75]], "relaxed_in": "r²SCAN", "starting_structure": "a calculated one from the Open Quantum Materials Database"}, "ground_state": {"method": "r²SCAN", "program": "dft", "energy_above_hull_meV_per_atom": 88, "magnetic_order": "antiferromagnetic"}, "notes_on_the_results": {"notes": ["The remaining notes are on the crystal's structure and ground state.", "Another structure of this formula, one built by analogy with a form of Co₂FeGe, in space group Fm-3m, lies 25 meV per atom below the crystal.", "In its magnetic order, a distortion strains the crystal by up to 1.7% and shifts atoms by up to 0.03 Å, which is averaged out in the structure that is given."]}, "run_times": {"this_property": ["r²SCAN single point with band energies, 3 runs (8 atoms, 2,048 k-points, spin-polarised): from 21 s (bands at 98 k-points) to 42 s (bands at 213 k-points) on 16 vCPUs (AMD EPYC), summing to 1.7 min.", "BoltzTraP2, band interpolation and Boltzmann transport, 2 runs (8 atoms, 12 bands): 4 s (98 irreducible k-points) and 6 s (213 irreducible k-points) on 4 vCPUs (AMD EPYC).", "Together these used 28 vCPU-minutes."]}}